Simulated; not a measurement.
{"property": "hyperfine couplings of a paramagnetic defect, as ESR and ENDOR would see them", "host": "rutile SnO₂", "formula": "SnO2", "defect": "Al on a site of Sn next to Sb on a site of Sn", "symbol": "Al_Sn–Sb_Sn", "charge": 1, "spin_S": "1/2", "method": "Every coupling is calculated by DFT, and not measured, in the plane-wave PAW program VASP 6.6.1 (a patched build), with the tensors as in Szász, Hornos, Marsman and Gali (Phys. Rev. B 88, 075202). Each is under its method's name: the screened hybrid HSE06; DD-PBE0, an unscreened hybrid with a share of 1/ε∞ = 0.243 of exact exchange (with ε∞ from r²SCAN in our DFT code); the meta-GGA r²SCAN; or the GGA PBEsol. With less exact exchange a trapped carrier tends to spread further. The cell has 120 sites, on r²SCAN's lattice from our DFT code, with the Γ point alone, a cutoff of 400 eV and the PAW files Al_GW, O, Sb_d_GW and Sn_d_GW. The starting structure and the spin came from an earlier search over sites, shapes and spins, in r²SCAN and HSE06 in our DFT code. HSE06 relaxed it at that spin, aiming at forces under 0.05 eV/Å. Each method was then made self-consistent at that one structure and spin, from HSE06's orbitals. The contact term includes VASP's perturbative term for the core's polarisation at O, which VASP finds with a GGA's potential in every method. It leaves out the frozen core's polarisation at Al, Sb and Sn. The calculation is scalar-relativistic, with no spin–orbit coupling, and so has no g shift and no orbital term. It has no vibrations either. Nuclear spins, moments and abundances are from EasySpin's table, after Stone (IAEA INDC(NDS)-0658 and 0650).", "lab_check": "For nuclei other than transition-metal guests' own, the method passed its check against 73 measured couplings of 45 centres: HSE06's median error in a coupling's size was 7%, with 65 within 30%. DD-PBE0's was 7%, r²SCAN's 10% and PBEsol's 19%. HSE06's median error in 16 measured quadrupole couplings' sizes was 8%, and 58 of 71 centres had the point group of their source's model. Signs weren't checked, and many of the measured values were read from abstracts or from others' tables. Another 8 measured centres have no finished calculation.", "known_error": "In tests in HSE06 on a few centres, the largest coupling of the atom with the most spin changed by up to 7% in a cell twice as large (5 centres, in SiC, AlN, Si₃N₄ and HfO₂), by up to 3% with a higher cutoff and finer grids (9 centres), and by under 1% when relaxed further (10). In the first two of those tests, weaker couplings changed by up to 11% and 6%. All of those were at the Γ point. For five more centres in smaller cells of InGaZnO₄, In₂O₃ and ZnO, three of them at a mean-value point, the higher cutoff and finer grids changed none by over 4%. In narrower gaps the spin reaches further, and the errors are larger: for Se⁺ in Si, in PBEsol, 512 sites on a mesh changed the nearest Si's coupling by about 20%, and a weaker one by over a factor of two. Each PAW file was tested on a few small radicals or free ions, against all-electron X2C in PySCF in the same functional, with the coupling's operator by our own code. Each isotope below has VASP's error in a for the worst test with s-like spin, and for the worst with pure p or d spin, whose a comes from polarisation alone, where there was such a test. Those errors are percentages of the all-electron HSE06 value, and a positive one lies on the side away from zero. With p or d spin, much of r²SCAN's and PBEsol's difference from HSE06 in a is this error in the core's treatment, so b and the atoms' spins compare the functionals more fairly. The field gradients weren't tested in that way. Quadrupole couplings of B, Zn, Ga, Ge and In may be somewhat off. Searching 61 defects again, with three times the random moves, found a lower state at 7 of their 183 stable charges (4%).", "definitions": "Couplings are for H = S·A·I, with the state's whole spin S, and include the sign of the isotope's magnetic moment. The isotropic part a is the contact term. The axial part b is half of the dipolar principal value of largest size, so an axial tensor has a + 2b along its axis and a − b across it. At g = 2, 28.0 MHz splits a line by 1 mT. Vzz is the electric field gradient's principal value of largest size, and η is |Vxx − Vyy|/|Vzz|. In the methods other than HSE06, b and Vzz are from the principal values whose axes lie nearest to HSE06's. An atom's spin is the net spin, in electrons, of all the space that is nearer to it than to any other atom, so a vacancy's is shared among its neighbours. The parts by angular momentum are those within its PAW sphere, which misses much of a diffuse orbital and can take in some of a neighbour's. Places are in Å from the defect's middle. They and the axes are in the Cartesian frame of the primitive cell below. A small v is a vacancy.", "notes": ["The quadrupole coupling of Al may be somewhat too small, through its PAW file."], "structure_in_HSE06": {"in_words": "One Al lies on a 6-fold site of Sn, with 6 O at 1.85 to 2.12 Å. One Sb lies on a 6-fold site of Sn, with 6 O at 1.99 to 2.02 Å. Those two atoms are 3.69 Å apart.", "atoms_as_element_x_y_z_spin": ["Al 1.24 1.11 0.80 -0.01", "Sb -1.24 -1.11 -0.80 0.00", "O 2.53 -0.22 0.78 0.00", "O 1.98 2.12 2.26 0.03", "O 1.96 2.10 -0.69 0.03", "O 0.21 0.34 2.25 0.02", "O 0.17 0.29 -0.72 0.01", "O -0.38 -2.07 0.72 0.00", "O -2.20 -0.24 0.72 0.00", "O -0.36 -2.03 -2.35 0.00", "O -2.16 -0.21 -2.34 0.00", "O -2.67 -2.54 -0.82 0.00", "O -0.27 2.59 0.78 0.89"]}, "spin_on_all_atoms_by_element": {"HSE06": {"Al": -0.01, "O": 1.02, "Sb": 0.0, "Sn": -0.02}, "DD-PBE0": {"Al": -0.01, "O": 1.02, "Sb": 0.0, "Sn": -0.02}, "r²SCAN": {"Al": -0.01, "O": 1.03, "Sb": 0.0, "Sn": -0.02}, "PBEsol": {"Al": -0.01, "O": 1.03, "Sb": 0.0, "Sn": -0.03}}, "isotopes": {"²⁷Al": {"I": "5/2", "γ/2π_MHz/T": 11.103, "Q_barn": 0.1466, "natural_abundance_percent": 100.0, "tests_on_radicals": {"with s-like spin": {"all_electron_a_in_HSE06_MHz": 640, "VASP's_error_percent": {"HSE06": -1, "r²SCAN": -5, "PBEsol": 0}}, "with pure p spin": {"all_electron_a_in_HSE06_MHz": -118, "VASP's_error_percent": {"HSE06": 4, "r²SCAN": 11, "PBEsol": -4}}, "VASP's_error_in_b_in_HSE06_percent": 0}}, "¹²¹Sb": {"I": "5/2", "γ/2π_MHz/T": 10.255, "Q_barn": -0.543, "natural_abundance_percent": 57.21, "tests_on_radicals": {"with s-like spin": {"all_electron_a_in_HSE06_MHz": 2781, "VASP's_error_percent": {"HSE06": 3, "r²SCAN": -2, "PBEsol": 7}}, "with pure p spin": {"all_electron_a_in_HSE06_MHz": -213, "VASP's_error_percent": {"HSE06": 0, "r²SCAN": 128, "PBEsol": -37}}, "VASP's_error_in_b_in_HSE06_percent": 0}}, "¹⁷O": {"I": "5/2", "γ/2π_MHz/T": -5.774, "Q_barn": -0.0256, "natural_abundance_percent": 0.038, "tests_on_radicals": {"with s-like spin": {"all_electron_a_in_HSE06_MHz": -275, "VASP's_error_percent": {"HSE06": 3, "r²SCAN": 15, "PBEsol": 6}}, "with pure p spin": {"all_electron_a_in_HSE06_MHz": -58.8, "VASP's_error_percent": {"HSE06": 5, "r²SCAN": 69, "PBEsol": 19}}, "VASP's_error_in_b_in_HSE06_percent": 2}}, "¹¹⁹Sn": {"I": "1/2", "γ/2π_MHz/T": -15.966, "natural_abundance_percent": 8.59, "tests_on_radicals": {"with s-like spin": {"all_electron_a_in_HSE06_MHz": -4108, "VASP's_error_percent": {"HSE06": -2, "r²SCAN": -3, "PBEsol": 4}}, "with pure p spin": {"all_electron_a_in_HSE06_MHz": -1134, "VASP's_error_percent": {"HSE06": -9, "r²SCAN": -22, "PBEsol": 8}}, "VASP's_error_in_b_in_HSE06_percent": 0}}}, "about_the_shells": "No symmetry was imposed on the runs. The approximate point group has those of the crystal's operations that keep the nearby atoms within 0.07 Å (0.2 Å in a flexible network, if its bonds match), and the main spins and their couplings within 15%, in HSE06 or on a mesh if one was run. Spins and tensors are averaged over it, since the supercell and its k-point often have less symmetry than the defect. Where they split like nuclei by more than that, the group found is too low. A shell is the nuclei of one element that lie about as far from the defect's middle and whose principal values match within about 5% of the largest, by symmetry or by chance. Its values are their mean, and its place, neighbours and axis are those of one of them. Only the defect's own atoms, those with the most spin and the most strongly coupled are given, and none that lies nearly as close to the defect's image in the next cell. The values are for one frozen structure, whose spin can be gathered on fewer atoms than ESR finds. A real centre that hops or tunnels between like distortions shows their average, and one on another of the host's sites may differ.", "approximate_point_group": "C1", "shells": [{"nucleus": "²⁷Al", "count": 1, "role": "the defect's own", "place_Å": "1.24 1.11 0.80", "from_the_nearest_atom_with_the_most_spin_Å": 2.12, "neighbours": "6 O at 1.85 to 2.12 Å", "spin_on_each_atom": {"HSE06": -0.007, "DD-PBE0": -0.007, "r²SCAN": -0.008, "PBEsol": -0.006}, "spin_in_its_sphere_in_HSE06": {"s": -0.001, "p": -0.003, "d": -0.002}, "isotropic_a_MHz": {"HSE06": -12.0, "DD-PBE0": -11.9, "r²SCAN": -13.2, "PBEsol": -12.2}, "axial_b_MHz": {"HSE06": 0.92, "DD-PBE0": 0.92, "r²SCAN": 0.59, "PBEsol": 0.37}, "principal_values_in_HSE06_MHz": [-13.0, -12.8, -10.2], "axis_of_b_in_HSE06": "0.71 -0.70 0.00", "quadrupole_coupling_eQVzz/h_MHz": {"HSE06": -3.69, "DD-PBE0": -3.68, "r²SCAN": -3.17, "PBEsol": -3.0}, "η_in_HSE06": 0.72}, {"nucleus": "¹²¹Sb", "count": 1, "role": "the defect's own", "place_Å": "-1.24 -1.11 -0.80", "from_the_nearest_atom_with_the_most_spin_Å": 4.14, "neighbours": "6 O at 1.99 to 2.02 Å", "spin_on_each_atom": {"HSE06": 0.0, "DD-PBE0": 0.0, "r²SCAN": 0.0, "PBEsol": -0.001}, "isotropic_a_MHz": {"HSE06": -4.96, "DD-PBE0": -4.95, "r²SCAN": -10.1, "PBEsol": -11.7}, "axial_b_MHz": {"HSE06": 0.25, "DD-PBE0": 0.25, "r²SCAN": 0.27, "PBEsol": 0.22}, "principal_values_in_HSE06_MHz": [-5.4, -5.02, -4.45], "axis_of_b_in_HSE06": "-0.08 0.85 0.52", "quadrupole_coupling_eQVzz/h_MHz": {"HSE06": -63.6, "DD-PBE0": -63.3, "r²SCAN": -55.6, "PBEsol": -55.8}, "η_in_HSE06": 0.78}, {"nucleus": "¹⁷O", "count": 1, "role": "the one with the most spin in HSE06", "place_Å": "-0.27 2.59 0.78", "neighbours": "1 Al at 2.12 Å and 2 Sn at 2.22 Å", "spin_on_each_atom": {"HSE06": 0.887, "DD-PBE0": 0.885, "r²SCAN": 0.707, "PBEsol": 0.482}, "spin_in_its_sphere_in_HSE06": {"s": 0.013, "p": 0.707}, "isotropic_a_MHz": {"HSE06": -52.1, "DD-PBE0": -51.5, "r²SCAN": -84.3, "PBEsol": -18.1}, "core's_part_of_a_in_HSE06_MHz": 113, "axial_b_MHz": {"HSE06": -130, "DD-PBE0": -130, "r²SCAN": -105, "PBEsol": -68.8}, "principal_values_in_HSE06_MHz": [-312, 78.6, 76.7], "axis_of_b_in_HSE06": "0.73 0.68 -0.03", "quadrupole_coupling_eQVzz/h_MHz": {"HSE06": -13.0, "DD-PBE0": -12.9, "r²SCAN": -9.03, "PBEsol": -3.41}, "η_in_HSE06": 0.03}, {"nucleus": "¹¹⁹Sn", "count": 1, "place_Å": "-1.30 3.67 -0.86", "from_the_nearest_atom_with_the_most_spin_Å": 2.22, "neighbours": "6 O at 2.03 to 2.22 Å", "spin_on_each_atom": {"HSE06": -0.006, "DD-PBE0": -0.006, "r²SCAN": -0.007, "PBEsol": -0.005}, "spin_in_its_sphere_in_HSE06": {"s": -0.003, "p": -0.006, "d": -0.002, "f": 0.001}, "isotropic_a_MHz": {"HSE06": 108, "DD-PBE0": 109, "r²SCAN": 123, "PBEsol": 140}, "axial_b_MHz": {"HSE06": 6.32, "DD-PBE0": 6.25, "r²SCAN": 5.99, "PBEsol": 4.34}, "principal_values_in_HSE06_MHz": [121, 104, 99.7], "axis_of_b_in_HSE06": "0.53 -0.54 0.66"}, {"nucleus": "¹¹⁹Sn", "count": 1, "place_Å": "-1.30 3.66 2.43", "from_the_nearest_atom_with_the_most_spin_Å": 2.22, "neighbours": "6 O at 2.03 to 2.22 Å", "spin_on_each_atom": {"HSE06": -0.006, "DD-PBE0": -0.006, "r²SCAN": -0.007, "PBEsol": -0.005}, "spin_in_its_sphere_in_HSE06": {"s": -0.003, "p": -0.006, "d": -0.002, "f": 0.001}, "isotropic_a_MHz": {"HSE06": 108, "DD-PBE0": 108, "r²SCAN": 122, "PBEsol": 138}, "axial_b_MHz": {"HSE06": 6.29, "DD-PBE0": 6.21, "r²SCAN": 5.92, "PBEsol": 4.28}, "principal_values_in_HSE06_MHz": [121, 104, 99.5], "axis_of_b_in_HSE06": "-0.51 0.55 0.66"}, {"nucleus": "¹¹⁹Sn", "count": 1, "place_Å": "1.10 1.24 3.91", "from_the_nearest_atom_with_the_most_spin_Å": 3.67, "neighbours": "6 O at 2.06 to 2.09 Å", "spin_on_each_atom": {"HSE06": -0.001, "DD-PBE0": -0.001, "r²SCAN": -0.001, "PBEsol": -0.002}, "isotropic_a_MHz": {"HSE06": 21.4, "DD-PBE0": 21.4, "r²SCAN": 40.8, "PBEsol": 43.4}, "axial_b_MHz": {"HSE06": -0.43, "DD-PBE0": -0.42, "r²SCAN": -0.41, "PBEsol": -0.29}, "principal_values_in_HSE06_MHz": [22.0, 21.5, 20.5], "axis_of_b_in_HSE06": "0.45 -0.49 0.75"}, {"nucleus": "¹¹⁹Sn", "count": 1, "place_Å": "1.10 1.24 -2.35", "from_the_nearest_atom_with_the_most_spin_Å": 3.67, "neighbours": "6 O at 2.06 to 2.11 Å", "spin_on_each_atom": {"HSE06": -0.001, "DD-PBE0": -0.001, "r²SCAN": -0.001, "PBEsol": -0.001}, "isotropic_a_MHz": {"HSE06": 18.1, "DD-PBE0": 18.2, "r²SCAN": 34.1, "PBEsol": 35.5}, "axial_b_MHz": {"HSE06": -0.45, "DD-PBE0": -0.45, "r²SCAN": -0.45, "PBEsol": -0.35}, "principal_values_in_HSE06_MHz": [18.8, 18.3, 17.2], "axis_of_b_in_HSE06": "-0.50 0.41 0.76"}, {"nucleus": "¹¹⁹Sn", "count": 1, "place_Å": "-3.65 1.25 3.99", "from_the_nearest_atom_with_the_most_spin_Å": 4.85, "neighbours": "6 O at 2.06 to 2.10 Å", "spin_on_each_atom": {"HSE06": 0.0, "DD-PBE0": 0.0, "r²SCAN": 0.0, "PBEsol": 0.0}, "isotropic_a_MHz": {"HSE06": 14.1, "DD-PBE0": 14.0, "r²SCAN": 22.7, "PBEsol": 20.9}, "axial_b_MHz": {"HSE06": -0.72, "DD-PBE0": -0.72, "r²SCAN": -0.59, "PBEsol": -0.4}, "principal_values_in_HSE06_MHz": [14.9, 14.8, 12.7], "axis_of_b_in_HSE06": "-0.60 -0.40 0.69"}], "agreement_between_methods": {"about": "Each is against HSE06. The overlap is 1 − Σ|s − s′|/Σ(|s| + |s′|) over all atoms, and is 1 where their spins are the same. The counts and the mean are over the shells above that have a principal value of 5 MHz or more in HSE06, and the mean is of the changes' sizes, in the principal value whose axis lies nearest to that of HSE06's largest. DD-PBE0 has nearly HSE06's share of exact exchange in this host, so their agreement is little test.", "DD-PBE0": {"overlap_of_the_atoms'_spins": 1.0, "shells_with_the_same_sign_of_a": "8 of 8", "same_strongest_shell": true, "mean_change_in_the_largest_principal_value_percent": 0}, "r²SCAN": {"overlap_of_the_atoms'_spins": 0.82, "shells_with_the_same_sign_of_a": "8 of 8", "same_strongest_shell": true, "mean_change_in_the_largest_principal_value_percent": 45}, "PBEsol": {"overlap_of_the_atoms'_spins": 0.61, "shells_with_the_same_sign_of_a": "8 of 8", "same_strongest_shell": true, "mean_change_in_the_largest_principal_value_percent": 57}}, "host_crystal": {"space_group": "P4_2/mnm", "primitive_cell_Å": ["0.0000 0.0000 3.2007", "4.7596 0.0000 0.0000", "0.0000 4.7596 0.0000"], "supercell_matrix": [[-2, 2, -1], [2, -1, -2], [-2, -2, 1]], "nearest_image_Å": 12.4}, "run_times": ["a rough start in PBEsol or PBEsol+U, an HSE06 relaxation, and the couplings in HSE06 and then in the three other methods, in VASP (120 atoms): 6,527 s on 16 vCPUs (AMD EPYC)."]}